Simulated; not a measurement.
{"formula": "Nb2C", "space_group": "Pnma", "property": "relaxed structure and ground state", "method": {"name": "revPBE+D3", "program": "dft", "in_general": "The crystal is relaxed with density functional theory in a plane-wave PAW code, using revPBE+D3, with spin. That is revPBE, a GGA functional, with the D3(BJ) correction for dispersion forces. DFT starts from a learned potential's guess (PET-MAD or PET-OMat) where that lies near the starting structure, and from the starting structure too where the guess goes far. A few collinear magnetic orders are tried wherever a moment survives, and the relaxation keeps the starting symmetry unless such an order lowers it. All this is at 0 K, for perfectly ordered crystals, without zero-point energy, spin–orbit coupling or a Hubbard U.", "caveats": ["This is the form with its C ordered in Pnma. Other orderings have been reported."]}, "structure": {"cell": {"a": 10.813, "b": 3.054, "c": 4.911}, "sites": [["Nb", "4c", 0.0453, 0.25, 0.2492], ["Nb", "4c", 0.2036, 0.25, 0.7334], ["C", "4c", 0.3756, 0.25, 0.4907]], "relaxed_in": "revPBE+D3", "starting_structure": "a calculated one from the Materials Project", "before_relaxation": {"space_group": "Pnma", "cell": {"a": 11.036, "b": 3.106, "c": 4.992}, "sites": [["Nb", "4c", 0.0463, 0.25, 0.2464], ["Nb", "4c", 0.203, 0.25, 0.7335], ["C", "4c", 0.3755, 0.25, 0.4896]]}}, "values": {"volume_Å3_per_atom": 13.52, "density_g_per_cm3": 8.1, "formation_energy_eV_per_atom": -0.522, "band_gap_eV": 0.0, "magnetic_order": "none"}, "notes_on_the_results": {"notes": ["Relaxed Nb₂C: space group Pnma, 12 atoms in the primitive cell, 13.52 Å³ per atom, 8.10 g/cm³", "Neighbours: Nb1 has 3 C (2 at 2.16 and 1 at 2.18 Å) and 12 Nb at 2.93 to 3.12 Å. Nb2 has 3 C (2 at 2.16 and 1 at 2.21 Å) and 12 Nb at 2.93 to 3.12 Å. C has 6 Nb (4 at 2.16, 1 at 2.18 and 1 at 2.21 Å) [CNb₆ octahedron].", "Formation energy: −0.522 eV per atom, from bcc Nb (space group Im-3m) and graphite (space group P6_3/mmc).", "Magnetism: no moments. No lower state came from starting with parallel spins.", "Band gap (revPBE+D3): none, as the valence and conduction bands overlap, by at least 0.65 eV. The density of states at the Fermi level, averaged over about 0.1 eV, is 0.28 per eV per atom."]}, "run_times": {"this_calculation": ["revPBE+D3 single point, 5 runs (12 atoms): from 12 s (216 k-points, light settings) to 19 s (64 k-points, spin-polarised) on 4 vCPUs (Intel Xeon), summing to 77 s.", "revPBE+D3 relaxation (12 atoms, 240 k-points, 6 steps): 27 s on 16 vCPUs (AMD EPYC).", "revPBE+D3 single point with band energies, 2 runs (12 atoms, 288 k-points): 7 s (bands at 258 k-points) and 36 s (bands at 773 k-points) on 16 vCPUs.", "revPBE+D3 single point with band energies, 2 runs (12 atoms, 288 k-points): 12 s (bands at 37 k-points) and 13 s (bands at 15 k-points) on 4 vCPUs (Intel Xeon).", "s-dftd3, D3 dispersion energies at several volumes (12 atoms): 1 s on 4 vCPUs (Intel Xeon).", "Together these used 26 vCPU-minutes."]}}